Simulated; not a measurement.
{"formula": "ZnInF5", "space_group": "C2/c", "property": "refractive index and optical absorption", "method": {"name": "r²SCAN by independent particles, moved to HSE06's gap, without excitons, local fields, phonons or spin–orbit coupling", "program": "dft", "known_error": "In our tests on 54 crystals with direct gaps over 1.2 eV, it missed the refractive index measured below the gap by 3% on average, while Abbe numbers were about a quarter too high, and absorption near the edge was often only half the measured."}, "notes": ["The onsets rest on HSE06's gap, which is too narrow in such halides, and leave out excitons, which lower a real edge and so take back part of that error. In our tests on five, that gap lay from 1.5 eV under the measured edge of absorption to 0.3 above it.", "The remaining notes are on the crystal's structure and ground state.", "The gap of a halide in r²SCAN is typically 25 to 35% too narrow, by our tests."], "structure": {"cell": {"a": 8.727, "b": 6.372, "c": 7.867, "beta": 116.87}, "sites": [["Zn", "4e", 0, 0.482, 0.25], ["In", "4a", 0, 0, 0], ["F", "4e", 0, 0.1262, 0.25], ["F", "8f", 0.0355, 0.3082, 0.9517], ["F", "8f", 0.2583, 0.0605, 0.6504]], "relaxed_in": "r²SCAN", "starting_structure": "a guess, made by putting other elements into a known structure and scaling its cell"}, "values": {"refractive_index_at_long_wavelengths": 1.47, "electronic_permittivity": 2.16, "refractive_index_at_589_nm": 1.48, "refractive_index_at_589_nm_by_polarisation": {"at 3° from c": 1.47, "nearly perpendicular to the bc plane": 1.48, "along b": 1.49}, "birefringence_at_long_wavelengths": 0.023, "birefringence_at_589_nm": 0.024, "abbe_number": 73, "onset_of_direct_absorption_at_1_per_μm_eV": 6.65, "onset_above_band_gap_eV": 1.0, "onset_of_direct_absorption_at_10_per_μm_eV": 7.24, "direct_absorption_at_589_nm_per_μm": 0, "efficiency_of_an_ideal_solar_cell_0.5_μm_thick_by_direct_absorption_percent": 0.0}, "ground_state": {"method": "r²SCAN", "program": "dft", "energy_above_hull_meV_per_atom": 62, "magnetic_order": "none"}, "notes_on_the_results": {"notes": ["Every transition is moved up by 1.63 eV, which makes the least direct gap 5.65 eV, as in HSE06. That is also its band gap.", "The transition across r²SCAN's least direct gap, at Γ, is forbidden or nearly so: its Kane energy 2|p|²/m is under 0.01 eV. The first transition at that point whose mean Kane energy is 1 eV or more lies 1.01 eV higher.", "Direct absorption that is under 1 per μm, but can still matter in a thick piece, begins at the least direct gap of 5.65 eV.", "Some polarisation reaches 1 per μm at 6.13 eV, and at 6.77 eV all of them do, a spread of 0.64 eV. The first polarisation lies along b and the last at 11° from a, 90° apart.", "Up to 13 eV, the mean ε₂, smoothed by 0.1 eV, has a peak of 1.2 at 10.4 eV."]}, "run_times": {"this_property": ["HSE06 single point with band energies (14 atoms, 32 k-points, bands at 2 k-points): 15 s on 16 vCPUs (AMD EPYC).", "r²SCAN single point with independent-particle optics (14 atoms, 100 k-points, 103 bands, k·p interpolation between the k-points): 45 s on 4 vCPUs (AMD EPYC).", "r²SCAN single point with independent-particle optics (14 atoms, 100 k-points, 1 k-point for the optics, 25 empty bands): 17 s on 4 vCPUs (AMD EPYC).", "Together these used 8.1 vCPU-minutes."]}}